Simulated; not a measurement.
{"material": "amorphous Sc₀.₆Zr₀.₄O₁.₇ on GaN", "family": "amorphous insulators on GaN and silicon carbide", "design": {"channel": "GaN", "host": "Sc", "guest": "Zr", "share": 0.4, "nitrogen": 0}, "what": "one cell of amorphous Sc₀.₆Zr₀.₄O₁.₇", "formula": "Sc24Zr16O68", "method": "Quenched from the melt with the learned potential PET-MAD, which also gave the vibrations, and relaxed with its cell in r²SCAN (our DFT code). The gap with vibrations is from one snapshot, so its difference from the gap at rest is noisy. A gap is at Γ. It passes over one filled level for every 20 anions, and up to as many empty ones that are spread over fewer than ten atoms. The optical permittivity is from r²SCAN in VASP.", "check_against_measurements": {"summary": "Barriers for holes were compared with 18 photoemission values from three groups, mostly of simple oxides on GaN. A change of insulator within one group's values was 0.63 eV off, against 1.03 eV for predicting no change, but among the metal oxides alone it was hardly better than predicting no change. Barriers for electrons failed the same check (1.6 eV off, no better than no change), and oxynitrides, the interface's own dipole and the other properties are unchecked.", "properties": {"barrier for holes": {"bar": "missed, with an error in a change of 0.63 eV, where 0.5 was allowed and predicting no change gives 1.03", "least_change_taken_as_resolved": "0.65 eV"}}, "failed": {"barrier for electrons": "an error in a change of 1.63 eV, against a bar of 0.50 and 1.60 for predicting no change"}}, "known_limit": "Against 12 measured cases on GaN and SiC, ten of this method's conduction edges were within about 0.8 eV, as often high as low. MgO's was about 3 eV too low, and that of an oxide of Al and Ti 1.5 eV too high. So a change in the barrier for electrons between insulators was no better than predicting none.", "caveats": ["By our own rule, a cell is partly crystallised if its cations' strongest Bragg peak is over half a perfect crystal's. Glassy ones have 0.15 to 0.4 of it, and some lie between.", "The hybrid's gaps of these glasses can miss those of real films by about 2 eV either way. Silica's is 9.9 eV against a measured 8.9 (Afanas'ev and Stesmans, 2000), and MgO's barriers on GaN are 2.3 eV for holes and 0.1 for electrons, against a measured 1.2 and 2.8 (Supardan and colleagues, 2019)."], "quench_ps": 14.4, "partly_crystallised": false, "density_g_cm3": 4.413, "optical_permittivity_zz": 4.319, "gap_ev": {"r2scan": 4.215, "hse06": 5.347, "dielectric_dependent_pbe0": 5.934, "dielectric_dependent_pbe0_with_vibrations": 5.338}, "cations": {"Sc": {"anions_around": 6.125, "median_bond_angstrom": 2.131}, "Zr": {"anions_around": 6.375, "median_bond_angstrom": 2.119}}, "largest_force_left_ev_angstrom": 0.017, "structure_from_learned_potential": {"lattice_angstrom": [[11.164, 0.0, 0.0], [0.0, 11.164, 0.0], [0.0, 0.0, 11.164]], "sites_fractional": [["O", 0.4842, 0.1414, 0.7], ["O", 0.9699, 0.8877, 0.5465], ["O", 0.6224, 0.368, 0.6207], ["O", 0.0924, 0.5177, 0.936], ["O", 0.6833, 0.5357, 0.4474], ["O", 0.8789, 0.6356, 0.2958], ["Zr", 0.3632, 0.9209, 0.4749], ["Zr", 0.6577, 0.9275, 0.3318], ["Sc", 0.0341, 0.9914, 0.3749], ["O", 0.1984, 0.3332, 0.0844], ["Sc", 0.4864, 0.481, 0.0769], ["O", 0.9737, 0.3486, 0.6746], ["O", 0.6798, 0.5931, 0.7109], ["Zr", 0.7486, 0.5734, 0.896], ["Zr", 0.3261, 0.2152, 0.7448], ["O", 0.6893, 0.7591, 0.892], ["Sc", 0.2251, 0.987, 0.181], ["Zr", 0.1623, 0.5026, 0.1444], ["O", 0.0228, 0.802, 0.3393], ["O", 0.2366, 0.7076, 0.8685], ["Sc", 0.4855, 0.2019, 0.2707], ["Sc", 0.9095, 0.7336, 0.4593], ["Sc", 0.046, 0.9693, 0.9812], ["O", 0.4805, 0.7993, 0.5855], ["O", 0.3963, 0.3798, 0.8042], ["O", 0.3775, 0.0988, 0.4562], ["Sc", 0.0845, 0.9758, 0.6521], ["O", 0.792, 0.4078, 0.2598], ["O", 0.9407, 0.8072, 0.9999], ["O", 0.1114, 0.5572, 0.3184], ["Sc", 0.1333, 0.4098, 0.6037], ["O", 0.8673, 0.1741, 0.1652], ["O", 0.2662, 0.2857, 0.586], ["O", 0.7523, 0.1564, 0.6519], ["Zr", 0.6452, 0.7885, 0.0681], ["O", 0.3895, 0.1407, 0.9101], ["Sc", 0.585, 0.7768, 0.7282], ["O", 0.6404, 0.0315, 0.4808], ["O", 0.0378, 0.946, 0.1676], ["Sc", 0.7143, 0.5709, 0.2584], ["O", 0.8792, 0.0967, 0.4186], ["O", 0.7764, 0.8997, 0.1666], ["O", 0.359, 0.1037, 0.1918], ["Zr", 0.7448, 0.0685, 0.0721], ["Sc", 0.0535, 0.6993, 0.9104], ["Sc", 0.5319, 0.478, 0.7356], ["Sc", 0.326, 0.213, 0.0562], ["O", 0.8248, 0.4191, 0.8447], ["O", 0.7478, 0.6265, 0.0761], ["O", 0.77, 0.842, 0.4398], ["Zr", 0.7715, 0.4719, 0.5841], ["O", 0.6841, 0.157, 0.9221], ["Sc", 0.5195, 0.4352, 0.4189], ["Zr", 0.3018, 0.7231, 0.0483], ["O", 0.7304, 0.8881, 0.7051], ["O", 0.3281, 0.7192, 0.4224], ["O", 0.1072, 0.0985, 0.5138], ["O", 0.603, 0.2726, 0.3965], ["O", 0.3219, 0.5307, 0.0069], ["O", 0.1752, 0.3557, 0.7868], ["O", 0.4824, 0.889, 0.344], ["O", 0.8432, 0.3364, 0.4681], ["Sc", 0.7718, 0.2357, 0.3214], ["Sc", 0.4521, 0.7106, 0.2743], ["O", 0.5856, 0.4959, 0.9241], ["O", 0.2131, 0.9292, 0.3701], ["O", 0.2036, 0.5663, 0.662], ["O", 0.0135, 0.3971, 0.1866], ["O", 0.9498, 0.082, 0.695], ["Zr", 0.2822, 0.8935, 0.8119], ["O", 0.3682, 0.3227, 0.3529], ["Sc", 0.9362, 0.7874, 0.1763], ["Zr", 0.2372, 0.2147, 0.4174], ["O", 0.6498, 0.1015, 0.2353], ["O", 0.9282, 0.5601, 0.5217], ["Zr", 0.9511, 0.4629, 0.3519], ["O", 0.3058, 0.6041, 0.2098], ["O", 0.5318, 0.5264, 0.2552], ["O", 0.4389, 0.5161, 0.554], ["O", 0.427, 0.6271, 0.7629], ["Zr", 0.0005, 0.3816, 0.8545], ["O", 0.9706, 0.2338, 0.9409], ["O", 0.1566, 0.1078, 0.0422], ["Sc", 0.7994, 0.9858, 0.5667], ["O", 0.4829, 0.7061, 0.075], ["Zr", 0.0426, 0.2236, 0.1298], ["O", 0.2345, 0.897, 0.9938], ["O", 0.8662, 0.0112, 0.9306], ["O", 0.0795, 0.3376, 0.446], ["O", 0.461, 0.8939, 0.8182], ["O", 0.5988, 0.9605, 0.021], ["Sc", 0.9538, 0.2091, 0.5479], ["Sc", 0.5998, 0.187, 0.5689], ["Zr", 0.3505, 0.6634, 0.5962], ["Sc", 0.8345, 0.1581, 0.8157], ["O", 0.1221, 0.1458, 0.2791], ["Sc", 0.1881, 0.7275, 0.3091], ["O", 0.4725, 0.3075, 0.1185], ["O", 0.0591, 0.8756, 0.8152], ["O", 0.3084, 0.8232, 0.198], ["O", 0.1158, 0.6839, 0.1008], ["O", 0.6307, 0.7477, 0.2536], ["Zr", 0.2705, 0.513, 0.8327], ["Sc", 0.5377, 0.0588, 0.8681], ["O", 0.2246, 0.0587, 0.7556], ["Sc", 0.8519, 0.8422, 0.8314], ["O", 0.2533, 0.8525, 0.6308], ["O", 0.9024, 0.6639, 0.8208]]}, "structure_after_r2scan": {"lattice_angstrom": [[11.115, 0.128, 0.072], [0.128, 10.875, 0.277], [0.072, 0.277, 11.297]], "sites_fractional": [["O", 0.4432, 0.1407, 0.6806], ["O", 0.979, 0.8803, 0.542], ["O", 0.6615, 0.3265, 0.6596], ["O", 0.1123, 0.5155, 0.9505], ["O", 0.6799, 0.5251, 0.4538], ["O", 0.8752, 0.6378, 0.2949], ["Zr", 0.3628, 0.9194, 0.4752], ["Zr", 0.6646, 0.9261, 0.3286], ["Sc", 0.0432, 0.9938, 0.3895], ["O", 0.2228, 0.337, 0.1215], ["Sc", 0.5069, 0.4939, 0.0789], ["O", 0.956, 0.3538, 0.6759], ["O", 0.6829, 0.569, 0.7135], ["Zr", 0.7407, 0.5468, 0.9015], ["Zr", 0.2993, 0.2205, 0.7537], ["O", 0.6776, 0.728, 0.8871], ["Sc", 0.23, 0.0004, 0.1689], ["Zr", 0.1698, 0.5087, 0.141], ["O", 0.0225, 0.8192, 0.3221], ["O", 0.2325, 0.7218, 0.8629], ["Sc", 0.4834, 0.1971, 0.2783], ["Sc", 0.9175, 0.732, 0.4475], ["Sc", 0.0657, 0.0388, 0.9414], ["O", 0.4797, 0.7938, 0.5852], ["O", 0.3826, 0.371, 0.8171], ["O", 0.3815, 0.1014, 0.4422], ["Sc", 0.0699, 0.9664, 0.6622], ["O", 0.7947, 0.4049, 0.2639], ["O", 0.8734, 0.7696, 0.0019], ["O", 0.1111, 0.5633, 0.3146], ["Sc", 0.115, 0.431, 0.6003], ["O", 0.8727, 0.1823, 0.167], ["O", 0.2496, 0.2938, 0.5874], ["O", 0.6794, 0.0841, 0.7151], ["Zr", 0.6709, 0.7776, 0.0634], ["O", 0.3905, 0.1306, 0.901], ["Sc", 0.5931, 0.7563, 0.7272], ["O", 0.6504, 0.0357, 0.4786], ["O", 0.0401, 0.9685, 0.1129], ["Sc", 0.7097, 0.5676, 0.2697], ["O", 0.8857, 0.0978, 0.4213], ["O", 0.7817, 0.912, 0.1702], ["O", 0.3771, 0.1013, 0.1793], ["Zr", 0.7544, 0.0863, 0.0702], ["Sc", 0.036, 0.7017, 0.9187], ["Sc", 0.5357, 0.4483, 0.7444], ["Sc", 0.3522, 0.2259, 0.048], ["O", 0.8112, 0.3722, 0.8646], ["O", 0.6985, 0.5804, 0.0799], ["O", 0.7716, 0.835, 0.4435], ["Zr", 0.7789, 0.4612, 0.5863], ["O", 0.6637, 0.1776, 0.9363], ["Sc", 0.5072, 0.4336, 0.4113], ["Zr", 0.306, 0.7359, 0.0418], ["O", 0.7511, 0.8459, 0.6986], ["O", 0.3373, 0.7091, 0.4202], ["O", 0.1129, 0.0947, 0.5239], ["O", 0.5976, 0.2721, 0.4065], ["O", 0.3376, 0.5422, 0.0039], ["O", 0.1609, 0.374, 0.778], ["O", 0.4886, 0.8919, 0.3449], ["O", 0.8415, 0.3306, 0.4682], ["Sc", 0.7712, 0.2299, 0.3269], ["Sc", 0.4559, 0.7236, 0.2635], ["O", 0.5799, 0.4664, 0.9162], ["O", 0.2174, 0.9215, 0.3724], ["O", 0.2087, 0.5773, 0.6554], ["O", 0.0136, 0.4086, 0.1791], ["O", 0.9138, 0.0854, 0.6755], ["Zr", 0.2989, 0.9033, 0.8081], ["O", 0.3639, 0.3318, 0.3546], ["Sc", 0.9522, 0.8167, 0.1574], ["Zr", 0.2351, 0.225, 0.4234], ["O", 0.6504, 0.1058, 0.2338], ["O", 0.9397, 0.554, 0.5204], ["Zr", 0.9523, 0.4642, 0.3439], ["O", 0.3048, 0.6153, 0.2032], ["O", 0.5258, 0.5394, 0.2626], ["O", 0.4525, 0.4871, 0.5691], ["O", 0.4327, 0.6149, 0.7612], ["Zr", 0.9926, 0.3999, 0.8563], ["O", 0.0084, 0.2424, 0.954], ["O", 0.1864, 0.1331, 0.0399], ["Sc", 0.7973, 0.9707, 0.5715], ["O", 0.4887, 0.73, 0.0719], ["Zr", 0.0536, 0.2335, 0.1332], ["O", 0.2496, 0.9124, 0.9816], ["O", 0.872, 0.0535, 0.9235], ["O", 0.0765, 0.3415, 0.4444], ["O", 0.475, 0.89, 0.8108], ["O", 0.6629, 0.9443, 0.9697], ["Sc", 0.962, 0.211, 0.5439], ["Sc", 0.5845, 0.1722, 0.5762], ["Zr", 0.367, 0.6459, 0.5916], ["Sc", 0.7895, 0.1948, 0.8027], ["O", 0.129, 0.1389, 0.2823], ["Sc", 0.1939, 0.7307, 0.3091], ["O", 0.4864, 0.3178, 0.1305], ["O", 0.0161, 0.8759, 0.8277], ["O", 0.3067, 0.8322, 0.1929], ["O", 0.107, 0.7056, 0.0902], ["O", 0.6393, 0.7517, 0.2474], ["Zr", 0.2688, 0.5236, 0.8367], ["Sc", 0.5495, 0.0598, 0.8475], ["O", 0.1826, 0.0654, 0.7837], ["Sc", 0.8212, 0.8851, 0.8553], ["O", 0.2501, 0.8788, 0.6353], ["O", 0.9202, 0.5829, 0.8458]]}, "run_times": ["r²SCAN and HSE06 on the channel's crystal in our DFT code (4 atoms): 11 s on 16 vCPUs (Intel Xeon).", "melt, quench and vibrations of the glass with PET-MAD, 6 runs (108 atoms): 1,836 to 2,384 s each on 4 vCPUs (AMD EPYC).", "r²SCAN relaxation of the glass in our DFT code, 6 runs (108 atoms): 117 to 609 s each on 16 vCPUs (AMD EPYC, Intel Xeon).", "levels of the glass in our DFT code, once with HSE06 and twice with dielectric-dependent PBE0, 6 runs (108 atoms): 247 to 283 s each on 16 vCPUs (AMD EPYC).", "melt and quench of the insulator on the channel with PET-MAD, 10 runs (285 atoms): 759 to 3,774 s each on 16 vCPUs (AMD EPYC, Intel Xeon).", "r²SCAN relaxation of the stack in our DFT code, 10 runs (375 atoms): 328 to 643 s each on 16 vCPUs (AMD EPYC, Intel Xeon)."]}